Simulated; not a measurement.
{"series": "The ions of Ru(CO)₃₋ₙ(PF3)ₙ, in the gas", "what_changes": "the number of CO ligands that PF3 replaces, n", "about": "These values are gathered from the members' own records, and the series may have further members that aren't given here. A pair of members is compared in the methods that have both. The methods disagree on it if two put it in opposite orders, each by more than any stated margin, and it's otherwise too close to tell if one is within that margin. Signs are counted likewise. A percentage is null where the mean size is within the margin. Agreement between methods doesn't show that they're right.", "quantities": [{"quantity": "the vertical ionisation energy, in eV", "methods_and_checks": ["Single points in PySCF, in a triple-zeta basis with diffuse functions (quadruple zeta for CCSD(T)), on ωB97X-D3(BJ) structures, with a shared spin–orbit shift and, unless the value is vertical, zero-point energy. A member may never have been made. The check that follows covers only the members that are marked as within it. On 24 measured vertical ionisation energies of transition metals' compounds (d⁰ and d¹⁰ halides and oxides, metallocenes and two carbonyls), ωB97M-V is off by a mean of 0.22 eV (2.3%), which passes the limit of 5% that was set beforehand, as do its trends."], "members": [{"member": "Ru(CO)3", "ωB97M-V": 7.92, "PBE0-D3(BJ)": 8.1, "r²SCAN-D4": 8.23, "B2GP-PLYP-D3(BJ)": 8.4, "CCSD(T)": 8.19}, {"member": "Ru(CO)2(PF3)", "ωB97M-V": 7.94, "PBE0-D3(BJ)": 8.07, "r²SCAN-D4": 8.14, "B2GP-PLYP-D3(BJ)": 8.39}, {"member": "Ru(PF3)3", "note": "The triplet of Ru(PF3)3 lies too close to its singlet to be sure of its spin.", "ωB97M-V": 8.45, "PBE0-D3(BJ)": 8.44, "r²SCAN-D4": 8.35, "B2GP-PLYP-D3(BJ)": 8.8}], "agreement": {"margin": 0.05, "all methods": {"on_each_member's_sign": {"agree": 3, "disagree": 0}, "on_each_pair's_order": {"agree": 2, "disagree": 0, "too_close_to_tell": 1}}, "PBE0-D3(BJ) against ωB97M-V": {"on_each_member's_sign": {"agree": 3, "disagree": 0}, "on_each_pair's_order": {"agree": 2, "disagree": 0, "too_close_to_tell": 1}, "mean_difference": 0.1, "mean_absolute_difference_as_percent_of_the_mean_size": 1.3, "mean_absolute_difference_in_changes_between_members_as_percent_of_their_mean_size": 35.8}, "r²SCAN-D4 against ωB97M-V": {"on_each_member's_sign": {"agree": 3, "disagree": 0}, "on_each_pair's_order": {"agree": 2, "disagree": 0, "too_close_to_tell": 1}, "mean_difference": 0.137, "mean_absolute_difference_as_percent_of_the_mean_size": 2.5, "mean_absolute_difference_in_changes_between_members_as_percent_of_their_mean_size": 77.4}, "B2GP-PLYP-D3(BJ) against ωB97M-V": {"on_each_member's_sign": {"agree": 3, "disagree": 0}, "on_each_pair's_order": {"agree": 2, "disagree": 0, "too_close_to_tell": 1}, "mean_difference": 0.427, "mean_absolute_difference_as_percent_of_the_mean_size": 5.3, "mean_absolute_difference_in_changes_between_members_as_percent_of_their_mean_size": 24.5}}}, {"quantity": "the adiabatic ionisation energy, in eV", "methods_and_checks": ["Single points in PySCF, in a triple-zeta basis with diffuse functions (quadruple zeta for CCSD(T)), on ωB97X-D3(BJ) structures, with a shared spin–orbit shift and, unless the value is vertical, zero-point energy. A member may never have been made. Each ion has the lowest form that any start reached. Other isomers weren't searched for, and may lie lower. The check that follows covers only the members that are marked as within it. On 23 measured adiabatic ionisation energies of transition metals' compounds (small oxides, carbonyls, Cp compounds and three monofluorides), ωB97M-V is off by a mean of 0.22 eV (2.9%), which passes the limit of 5% that was set beforehand, as do its trends."], "members": [{"member": "Ru(CO)3", "note": "ωB97M-V is 0.38 eV from CCSD(T) for this value, so the main value is unsure.", "ωB97M-V": 7.16, "PBE0-D3(BJ)": 7.47, "r²SCAN-D4": 7.69, "B2GP-PLYP-D3(BJ)": 7.8, "CCSD(T)": 7.53}, {"member": "Ru(CO)2(PF3)", "ωB97M-V": 7.11, "PBE0-D3(BJ)": 7.34, "r²SCAN-D4": 7.51, "B2GP-PLYP-D3(BJ)": 7.68}, {"member": "Ru(PF3)3", "note": "The triplet of Ru(PF3)3 lies too close to its singlet to be sure of its spin.", "ωB97M-V": 7.24, "PBE0-D3(BJ)": 7.3, "r²SCAN-D4": 7.38, "B2GP-PLYP-D3(BJ)": 7.66}], "agreement": {"margin": 0.05, "all methods": {"on_each_member's_sign": {"agree": 3, "disagree": 0}, "on_each_pair's_order": {"agree": 0, "disagree": 2, "too_close_to_tell": 1}}, "PBE0-D3(BJ) against ωB97M-V": {"on_each_member's_sign": {"agree": 3, "disagree": 0}, "on_each_pair's_order": {"agree": 0, "disagree": 1, "too_close_to_tell": 2}, "mean_difference": 0.2, "mean_absolute_difference_as_percent_of_the_mean_size": 2.8, "mean_absolute_difference_in_changes_between_members_as_percent_of_their_mean_size": 192.3}, "r²SCAN-D4 against ωB97M-V": {"on_each_member's_sign": {"agree": 3, "disagree": 0}, "on_each_pair's_order": {"agree": 0, "disagree": 2, "too_close_to_tell": 1}, "mean_difference": 0.357, "mean_absolute_difference_as_percent_of_the_mean_size": 5.0, "mean_absolute_difference_in_changes_between_members_as_percent_of_their_mean_size": 300.0}, "B2GP-PLYP-D3(BJ) against ωB97M-V": {"on_each_member's_sign": {"agree": 3, "disagree": 0}, "on_each_pair's_order": {"agree": 0, "disagree": 1, "too_close_to_tell": 2}, "mean_difference": 0.543, "mean_absolute_difference_as_percent_of_the_mean_size": 7.6, "mean_absolute_difference_in_changes_between_members_as_percent_of_their_mean_size": 169.2}}}, {"quantity": "the adiabatic electron affinity, in eV", "methods_and_checks": ["Single points in PySCF, in a triple-zeta basis with diffuse functions (quadruple zeta for CCSD(T)), on ωB97X-D3(BJ) structures, with a shared spin–orbit shift and, unless the value is vertical, zero-point energy. A member may never have been made. Each ion has the lowest form that any start reached. Other isomers weren't searched for, and may lie lower. The check that follows covers only the members that are marked as within it. On 36 measured adiabatic electron affinities of transition metals' compounds (mostly oxides and carbonyls, with only two halides), ωB97M-V is off by a mean of 0.20 eV (9.8%), which passes the limit of 12% that was set beforehand, as do its trends."], "members": [{"member": "Ru(CO)3", "ωB97M-V": 1.58, "PBE0-D3(BJ)": 1.81, "r²SCAN-D4": 2.0, "B2GP-PLYP-D3(BJ)": 1.99, "CCSD(T)": 1.79}, {"member": "Ru(CO)2(PF3)", "ωB97M-V": 1.9, "PBE0-D3(BJ)": 2.06, "r²SCAN-D4": 2.19, "B2GP-PLYP-D3(BJ)": 2.2}, {"member": "Ru(PF3)3", "note": "The triplet of Ru(PF3)3 lies too close to its singlet to be sure of its spin.", "ωB97M-V": 2.54, "PBE0-D3(BJ)": 2.54, "r²SCAN-D4": 2.58, "B2GP-PLYP-D3(BJ)": 2.65}], "agreement": {"margin": 0.05, "all methods": {"on_each_member's_sign": {"agree": 3, "disagree": 0}, "on_each_pair's_order": {"agree": 3, "disagree": 0}}, "PBE0-D3(BJ) against ωB97M-V": {"on_each_member's_sign": {"agree": 3, "disagree": 0}, "on_each_pair's_order": {"agree": 3, "disagree": 0}, "mean_difference": 0.13, "mean_absolute_difference_as_percent_of_the_mean_size": 6.5, "mean_absolute_difference_in_changes_between_members_as_percent_of_their_mean_size": 24.0}, "r²SCAN-D4 against ωB97M-V": {"on_each_member's_sign": {"agree": 3, "disagree": 0}, "on_each_pair's_order": {"agree": 3, "disagree": 0}, "mean_difference": 0.25, "mean_absolute_difference_as_percent_of_the_mean_size": 12.5, "mean_absolute_difference_in_changes_between_members_as_percent_of_their_mean_size": 39.6}, "B2GP-PLYP-D3(BJ) against ωB97M-V": {"on_each_member's_sign": {"agree": 3, "disagree": 0}, "on_each_pair's_order": {"agree": 3, "disagree": 0}, "mean_difference": 0.273, "mean_absolute_difference_as_percent_of_the_mean_size": 13.6, "mean_absolute_difference_in_changes_between_members_as_percent_of_their_mean_size": 31.3}}}, {"quantity": "the peak of the total cross section for ionisation by electrons, in Å²", "methods_and_checks": ["The binary-encounter-Bethe (BEB) model, on PySCF's Hartree–Fock orbitals with its threshold moved to DFT's ionisation energy, or on G₀W₀'s levels from ωB97X-D3(BJ). Both have core potentials beyond Ne. On 1 measured peak cross section of a transition metal's compound, BEB on Hartree–Fock's levels is off by 0.30 Å² (2.0%), but that is too few to judge."], "members": [{"member": "Ru(CO)3", "BEB on Hartree–Fock's levels": 13.4, "BEB on G₀W₀'s levels": 15.7}, {"member": "Ru(CO)2(PF3)", "BEB on Hartree–Fock's levels": 15.6, "BEB on G₀W₀'s levels": 18.5}, {"member": "Ru(PF3)3", "note": "The triplet of Ru(PF3)3 lies too close to its singlet to be sure of its spin.", "BEB on Hartree–Fock's levels": 19.7, "BEB on G₀W₀'s levels": 24.0}], "agreement": {"BEB on G₀W₀'s levels against BEB on Hartree–Fock's levels": {"on_each_member's_sign": {"agree": 3, "disagree": 0}, "on_each_pair's_order": {"agree": 3, "disagree": 0}, "mean_difference": 3.17, "mean_absolute_difference_as_percent_of_the_mean_size": 19.5, "mean_absolute_difference_in_changes_between_members_as_percent_of_their_mean_size": 31.7}}}, {"quantity": "the mean static electronic polarisability, in Å³", "methods_and_checks": ["ωB97M-V without its VV10 term, in PySCF, with all electrons in x2c-TZVPPall and diffuse functions. The polarisability is the electronic part alone, from the dipole in small static fields. The check that follows covers only the members that are marked as within it. On 16 measured polarisabilities (of hydrides, halides, three metallocenes and OsO4), ωB97M-V is off by a mean of 0.31 Å³ (3.6%), which passes the limit of 6% that was set beforehand, as do its trends."], "members": [{"member": "Ru(CO)3", "ωB97M-V": 12.8}, {"member": "Ru(CO)2(PF3)", "ωB97M-V": 14.0}, {"member": "Ru(PF3)3", "note": "The triplet of Ru(PF3)3 lies too close to its singlet to be sure of its spin.", "ωB97M-V": 16.3}]}]}